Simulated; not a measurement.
{"formula": "La3MnInS7", "space_group": "P6_3", "property": "lattice thermal conductivity", "of": {"temperature_K": 300}, "method": {"name": "the phonons' Boltzmann equation with three-phonon, four-phonon and isotope scattering but none by spins, and wave-like tunnelling between branches, on forces from r²SCAN", "program": "The DFT code, phono3py 4.13 and FourPhonon 1.3, with our own scripts for the force constants", "known_error": "In our test of r²SCAN near 300 K on 44 crystals that are bonded in three dimensions, it lay typically 13% above single crystals' measured values and 50% above polycrystals', and one in ten was off by a factor of 2. None of those was a metal or a magnet, or held hydrogen."}, "notes": ["The crystal is taken as perfectly ordered, and any mixing of its elements on one kind of site, as in a solid solution, would usually lower the conductivity, and greatly if their masses differ widely.", "The conductivity is a mean over directions, for the perfect lattice as it is at 0 K, whether or not that survives to this temperature.", "The force constants were fitted to the forces in 58 randomly displaced supercells, with Born charges found by perturbation theory with PBEsol+U, on the crystal as relaxed in that, with a U of 3.9 eV on Mn.", "The forces are those of the antiferromagnetic state that was calculated, at 0 K. Heat that the spins carry is left out, and so is their scattering of phonons. That scattering would lower the lattice's part, above all where the spins are disordered. In our test at 300 K, MnF₂, MnO and MnTe, and NiO and Fe₂O₃ with a U, came out at 0.7 to 1.4 times their measured conductivities, but Cr₂O₃ at 3.4 times.", "The strongest bonds set the cubic forces' share, which says little of a loosely held atom.", "The carriers' medians are weighted by the heat that each mode carries, and that of the free path needn't be the product of the other two. These medians follow whichever modes still carry the heat, so more scattering can raise them.", "Branches are counted from the lowest at each wavevector.", "The phonons' mesh has 225 wavevectors, and a listed mode's share of the heat is that of all its equivalent wavevectors together. The modes nearest Γ also stand for the longer waves that the mesh misses, so their shares, and those of the lowest frequencies, depend on the mesh.", "Tunnelling between branches is in the conductivity, and is left out of the shares of the heat and of the medians.", "An element's sites are numbered in the order in which the structure lists them.", "The heat capacity and the diffusivity too are the vibrations' alone.", "Wavevectors q are in the reciprocal axes of the conventional cell.", "The remaining notes are on the crystal's structure and ground state.", "r²SCAN can choose the wrong magnetic order, or give one to a crystal that really has none."], "caution": "The crystal's structure or ground state is in some doubt; see the notes after the results.", "values": {"conductivity_W_per_m_K": 1.3, "conductivity_by_axis_W_per_m_K": {"a": 1.1, "b": 1.1, "c": 1.8}, "isotopically_pure_conductivity_W_per_m_K": 1.4, "conductivity_in_100_nm_grains_W_per_m_K": 0.97, "conductivity_by_axis_within_one_100_nm_grain_W_per_m_K": {"a": 0.83, "b": 0.83, "c": 1.3}, "frequency_below_which_heat_is_carried_in_100_nm_grains_cm-1": {"50%": 35, "90%": 96}, "percent_of_heat_by_the_lowest_three_branches_in_100_nm_grains": 72, "lattice_thermal_diffusivity_mm2_per_s": 0.84, "isochoric_heat_capacity_MJ_per_m3_K": 1.61, "heat_carriers": {"median_free_path_nm": 43, "median_speed_km_per_s": 2.2, "median_lifetime_ps": 14, "percent_of_heat_capacity_that_carries_half_the_heat": 0.41}, "frequency_below_which_heat_is_carried_cm-1": {"50%": 32, "90%": 72}, "percent_of_heat_by_frequency_cm-1": {"0 to 20": 17, "20 to 40": 47, "40 to 60": 22, "60 to 80": 6, "80 to 100": 2, "100 to 120": 2, "over 120": 5}, "percent_of_heat_by_branch": {"1": 27, "2": 26, "3": 27, "4": 2, "5": 2, "6": 2, "7 to 72": 13}, "modes_that_carry_the_most_heat": [{"branch": 3, "at": "q = (1/5, 0, 1/9)", "equivalent_wavevectors": 12, "frequency_cm-1": 41, "speed_km_per_s": 3.5, "lifetime_ps": 14, "percent_of_heat": 8.8}, {"branch": 3, "at": "q = (1/5, 0, 0)", "equivalent_wavevectors": 6, "frequency_cm-1": 33, "speed_km_per_s": 3.5, "lifetime_ps": 21, "percent_of_heat": 8.5}, {"branch": 2, "at": "q = (1/5, 0, 0)", "equivalent_wavevectors": 6, "frequency_cm-1": 19, "speed_km_per_s": 2.4, "lifetime_ps": 35, "percent_of_heat": 6.9}, {"branch": 3, "at": "q = (0, 0, 1/9)", "equivalent_wavevectors": 2, "frequency_cm-1": 24, "speed_km_per_s": 4.0, "lifetime_ps": 47, "percent_of_heat": 6.6}, {"branch": 2, "at": "q = (1/5, 0, 1/9)", "equivalent_wavevectors": 12, "frequency_cm-1": 24, "speed_km_per_s": 2.4, "lifetime_ps": 22, "percent_of_heat": 6.5}, {"branch": 1, "at": "q = (1/5, 0, 1/9)", "equivalent_wavevectors": 12, "frequency_cm-1": 20, "speed_km_per_s": 2.0, "lifetime_ps": 28, "percent_of_heat": 5.8}, {"branch": 1, "at": "q = (1/5, 0, 0)", "equivalent_wavevectors": 6, "frequency_cm-1": 19, "speed_km_per_s": 2.4, "lifetime_ps": 26, "percent_of_heat": 5.1}, {"branch": 1, "at": "q = (1/5, 0, 2/9)", "equivalent_wavevectors": 12, "frequency_cm-1": 31, "speed_km_per_s": 2.2, "lifetime_ps": 17, "percent_of_heat": 3.6}], "heat_capacity_weighted_anharmonic_linewidth_percent_of_frequency": 3.0, "cubic_forces_at_classical_thermal_displacements_percent_of_harmonic": 19, "four_phonon_percent_of_heat_carrying_phonons_scattering": 5, "tunnelling_percent_of_conductivity": 16}, "structure": {"cell": {"a": 10.237, "c": 6.33}, "sites": [["La", "6c", 0.1473, 0.375, 0], ["Mn", "2a", 0, 0, 0.3006], ["In", "2b", "1/3", "2/3", 0.4268], ["S", "2b", "1/3", "2/3", 0.8064], ["S", "6c", 0.0846, 0.5711, 0.2591], ["S", "6c", 0.095, 0.2321, 0.5672]], "relaxed_in": "r²SCAN", "starting_structure": "a guess, made by putting other elements into another crystal's structure, and relaxing or resizing it with learned potentials"}, "ground_state": {"method": "r²SCAN", "program": "dft", "energy_above_hull_meV_per_atom": 0, "magnetic_order": "antiferromagnetic"}, "notes_on_the_results": {"notes": ["The conductivity would be 5% higher without four-phonon scattering, and unchanged in the relaxation-time approximation.", "Our own correction for the longest sound waves, which phono3py's mesh samples poorly, gives 17% of the conductivity.", "The grains' walls are taken to scatter every phonon. The conductivity in grains includes 0.22 W/(m K) of tunnelling, which was calculated again with the walls' scattering added to the modes' widths. The values by axis within one grain include tunnelling.", "Tunnelling isn't calculated again for the mean values without four-phonon scattering and with one isotope of each element, but is held at 0.22 W/(m K).", "By the fitted force constants, the lowest optical mode at Γ is 48 cm⁻¹, moving the atoms mostly perpendicular to c, with 82% of its kinetic energy on La and 15% on S; and the lowest mode of the waves that double the cell, at M, is 38 cm⁻¹, moving the atoms mostly perpendicular to c, with 65% of its kinetic energy on La, 18% on S (11% on S2) and 17% on In. Under 40 cm⁻¹ the fit can be off by tens of cm⁻¹, and can hide a weak instability. A mode can be low because its atoms are heavy, so these shares needn't show which atom is held most loosely.", "A separate calculation of its harmonic spectrum, by frozen waves, found no imaginary mode at its own wavevectors.", "The remaining notes are on the crystal's structure and ground state.", "Without a U, the gap in r²SCAN of a compound with moments on an open d shell can be several times too narrow."]}, "run_times": {"this_property": ["Drawing of randomly displaced supercells: 2 s on 4 vCPUs (AMD EPYC).", "r²SCAN single point, 62 runs (spin-polarised): from 24 s (72 atoms, 3 k-points) to 3.6 min (120 atoms, 12 k-points) on 16 vCPUs (AMD EPYC), summing to 54 min.", "PBEsol+U single point (24 atoms, 36 k-points, spin-polarised): 38 s on 4 vCPUs (AMD EPYC).", "PBEsol+U single point (24 atoms, 96 k-points, spin-polarised): 26 s on 16 vCPUs (AMD EPYC).", "PBEsol+U relaxation (24 atoms, 36 k-points, spin-polarised, 6 steps): 45 s on 16 vCPUs (AMD EPYC).", "PBEsol+U single point with band energies, 3 runs (24 atoms, 96 k-points, spin-polarised): from 44 s (bands at 32 k-points) to 98 s (bands at 134 k-points) on 16 vCPUs (AMD EPYC), summing to 3.9 min.", "PBEsol+U DFPT permittivity and Born charges with their ground state (24 atoms, 45 k-points, further k-points of its own for the field's response, spin-polarised): 2.4 min on 16 vCPUs (AMD EPYC).", "phono3py and FourPhonon, phonon Boltzmann transport with three-phonon scattering and randomly sampled four-phonon processes, after a fit of force constants to given forces (24 atoms, 225 three-phonon q-points): 3.0 min on 16 vCPUs (AMD EPYC).", "Together these used 17 vCPU-hours."]}}